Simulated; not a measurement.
{"formula": "Ba3Zn3Al", "space_group": "Cmcm", "property": "optical response and colour of a metal", "method": {"name": "r²SCAN", "program": "dft", "known_error": "In our tests on 21 metals, its reflectance near 633 nm missed the measured one by 4 percentage points in the median, but by 19 to 28 in copper, TiN and AuAl₂, and in an earlier test by 38 in VN."}, "notes": ["The spectrum is that of independent particles, without local fields or spin–orbit coupling. The free electrons' damping isn't calculated, but taken as 0.1 eV. The transitions between bands are smeared by 0.1 eV, and their lifetimes, which would smooth peaks and dips, are left out.", "A reflectance is a flat surface's at normal incidence, and the colour is that of its mirror reflection in daylight. They and ε are means over polarisations. The film is free-standing and has that mean ε, and the sunlight is AM1.5G. The sphere is far smaller than the wavelength, and a value for a range is a mean over photon energy. The dip is the lowest clear local minimum from 390 to 750 nm, and its place is only rough.", "The lowest plasmon is taken as the first energy at which ε₁ rises through zero with an ε₂ under 2, or under 5 if that zero is sharp. The strongest peak of energy loss can lie far higher. Over 8 eV ε₁ often grazes zero, so the plasmon can be many eV wide, and another zero could have counted. Its energy hasn't been tested against measurement."], "values": {"unscreened_plasma_energy_of_free_electrons_eV": 1.93, "least_unscreened_plasma_energy_over_polarisations_eV": 1.23, "polarisation_of_plasmon_and_onset": "along a", "lowest_plasmon_eV": 9.43, "interband_onset_eV": null, "reflectance_percent": {"450 nm": 47, "550 nm": 59, "633 nm": 61, "650 nm": 62}, "permittivity_at_633_nm": {"ε1": -7.5, "ε2": 15}, "dip_in_reflectance": {"wavelength_nm": 410, "reflectance_percent": 44}, "interband_ε2": {"0.5 eV": 72, "0.75 eV": 51, "1 eV": 38, "1.25 eV": 29, "1.5 eV": 22, "2 eV": 14, "3 eV": 7.5, "5 eV": 4.0}, "plasmonic_quality_−ε1/ε2_at_633_nm": 0.51, "colour_CIELAB": {"L*": 81, "a*": -2, "b*": 10, "C*": 10}, "sunlight_absorbed_by_an_opaque_piece_percent": 40, "daylight_through_a_10_nm_film_percent": 35, "width_of_hyperbolic_range_eV": 0.0, "absorption_of_a_small_sphere_in_water_um2_per_um3": {"400 to 700 nm": 26, "700 to 1350 nm": 5.4}, "mean_interband_ε2_from_800_to_2500_nm": 40}, "structure": {"cell": {"a": 4.558, "b": 12.368, "c": 15.495}, "sites": [["Ba", "4c", 0, 0.0065, 0.25], ["Ba", "8f", 0, 0.2674, 0.6019], ["Zn", "4c", 0, 0.3087, 0.25], ["Zn", "8f", 0, 0.4447, 0.076], ["Al", "4a", 0, 0, 0]], "relaxed_in": "r²SCAN", "starting_structure": "a calculated one from the Alexandria database"}, "ground_state": {"method": "r²SCAN", "program": "dft", "energy_above_hull_meV_per_atom": 23, "magnetic_order": "none"}, "notes_on_the_results": {"notes": ["The free electrons' plasma energy is 1.93 eV (2.6 along a, 1.2 along b and 1.6 along c). The plasmon is given for light polarised along a, where the crystal conducts best. That polarisation's ε₁ first rises through zero at 0.27 eV, but with an ε₂ of 113 that is too damped to count as a plasmon. The lowest zero that is sharp, or has little loss, is the plasmon at 9.43 eV.", "For light polarised along a, the ε₂ of the transitions between bands is already over 1 at 0.3 eV, the lowest energy that is looked at, so no onset is given. A clear window, in which it stays under 1 just above the plasmon, is looked for only where the plasmon lies under 5 eV.", "At 633 nm, depending on the polarisation, it reflects 57% along a, 60% along b and 65% along c, a contrast of 8 points.", "The absorption of a small sphere of it in water has no strong, clear peak between 0.5 and 5 eV, but rises to 118 μm² per μm³ by 5 eV. The sphere's plasmon needs ε₁ near −3.5 and a small ε₂.", "From 2.72 eV to 3.60 eV, ε₁ is negative for one polarisation and positive for another, and that is the widest of several such stretches. But to count as hyperbolic it has to be larger in size than ε₂ in both, and no such range is 0.05 eV wide. Within that stretch it comes nearest at 3.12 eV, where ε is −4.7 + 7.0i along a, 1.2 + 7.6i along b and −1.7 + 8.8i along c."]}, "run_times": {"this_property": ["r²SCAN single point with independent-particle optics (14 atoms, 180 k-points, 147 empty bands, k·p interpolation between the k-points): 40 min on 16 vCPUs (AMD EPYC)."]}}